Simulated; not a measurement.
{"formula": "LiZnAlF6", "space_group": "P-31c", "property": "refractive index and optical absorption", "method": {"name": "r²SCAN by independent particles, moved to HSE06's gap, without excitons, local fields, phonons or spin–orbit coupling", "program": "dft", "known_error": "In our tests on 54 crystals with direct gaps over 1.2 eV, it missed the refractive index measured below the gap by 3% on average, while Abbe numbers were about a quarter too high, and absorption near the edge was often only half the measured."}, "notes": ["The onsets rest on HSE06's gap, which is too narrow in such halides, and leave out excitons, which lower a real edge and so take back part of that error. In our tests on five, that gap lay from 1.5 eV under the measured edge of absorption to 0.3 above it.", "The remaining notes are on the crystal's structure and ground state.", "The gap of a halide in r²SCAN is typically 25 to 35% too narrow, by our tests."], "values": {"refractive_index_at_long_wavelengths": 1.41, "electronic_permittivity": 2.0, "refractive_index_at_589_nm": 1.42, "refractive_index_at_589_nm_by_polarisation": {"across c": 1.43, "along c": 1.4}, "birefringence_at_long_wavelengths": 0.023, "birefringence_at_589_nm": 0.023, "abbe_number": 120, "onset_of_direct_absorption_at_1_per_μm_eV": 9.15, "onset_above_band_gap_eV": 0.7, "onset_of_direct_absorption_at_10_per_μm_eV": 9.76, "direct_absorption_at_589_nm_per_μm": 0, "efficiency_of_an_ideal_solar_cell_0.5_μm_thick_by_direct_absorption_percent": 0.0}, "structure": {"cell": {"a": 5.014, "c": 8.732}, "sites": [["Li", "2b", 0, 0, 0], ["Zn", "2c", "1/3", "2/3", 0.25], ["Al", "2d", "2/3", "1/3", 0.25], ["F", "12i", 0.0325, 0.367, 0.6343]], "relaxed_in": "r²SCAN", "starting_structure": "a calculated one from the Alexandria database"}, "ground_state": {"method": "r²SCAN", "program": "dft", "energy_above_hull_meV_per_atom": 45, "magnetic_order": "none"}, "notes_on_the_results": {"notes": ["Every transition is moved up by 1.77 eV, which makes the least direct gap 8.45 eV, as in HSE06. That is also its band gap.", "The transition across r²SCAN's least direct gap, at Γ, is forbidden or nearly so: its Kane energy 2|p|²/m is under 0.01 eV. The first transition at that point whose mean Kane energy is 1 eV or more lies 0.72 eV higher.", "Direct absorption that is under 1 per μm, but can still matter in a thick piece, begins at the least direct gap of 8.45 eV.", "Some polarisation reaches 1 per μm at 8.92 eV, and at 9.16 eV all of them do, a spread of 0.24 eV. By axis, it is first reached at 8.92 eV across c and 9.16 eV along c.", "Up to 15 eV, the mean ε₂, smoothed by 0.1 eV, has peaks of 0.90 at 11.3 eV, 1.3 at 13.0 eV, 1.1 at 13.6 eV and 1.2 at 14.5 eV.", "The remaining notes are on the crystal's structure and ground state.", "The crystal lies 45 meV per atom above another structure of this formula, one built by analogy with a form of LiMgAlF₆, in space group P321."]}, "run_times": {"this_property": ["HSE06 single point with band energies (18 atoms, 48 k-points, bands at 2 k-points): 20 s on 16 vCPUs (Intel Xeon).", "r²SCAN single point with independent-particle optics (18 atoms, 144 k-points, 112 bands, k·p interpolation between the k-points): 79 s on 4 vCPUs (Intel Xeon).", "r²SCAN single point with independent-particle optics (18 atoms, 144 k-points, 1 k-point for the optics, 36 empty bands): 16 s on 4 vCPUs (Intel Xeon).", "Together these used 12 vCPU-minutes."]}}